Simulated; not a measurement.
{"formula": "Ag2ZrTe3", "space_group": "C2/m", "property": "effective masses", "method": {"name": "r²SCAN+rVV10 without spin–orbit coupling or phonons, as the bare bands' conductivity masses, averaged over each edge's carriers at 300 K", "program": "The DFT code and BoltzTraP2 26.3.1", "known_error": "In our tests against HSE06 with spin–orbit coupling, r²SCAN's mean masses were 8% off for the electrons of 12 semiconductors and 13% off for the holes of nine, which were mostly too light."}, "notes": ["A carrier's mass is the harmonic mean over directions.", "The distance to the next band is the least at one k-point, among the states within 0.1 eV of the edge.", "Spin–orbit coupling on its heavy atoms can change the masses markedly.", "Coordinates of k are in the reciprocal axes of the conventional cell.", "The remaining notes are on the crystal's structure and ground state.", "r²SCAN+rVV10 puts Cu's and Ag's filled d levels too high, so such a compound's gap is typically 0.6 to 1.1 eV too narrow, and can close."], "structure": {"cell": {"a": 21.019, "b": 4.216, "c": 7.533, "beta": 92.97}, "sites": [["Ag", "4i", 0.04, 0, 0.1584], ["Ag", "4i", 0.2921, 0, 0.5506], ["Zr", "4i", 0.3536, 0, 0.9367], ["Te", "4i", 0.0962, 0, 0.8311], ["Te", "4i", 0.2429, 0, 0.1981], ["Te", "4i", 0.4217, 0, 0.6268]], "relaxed_in": "r²SCAN+rVV10", "starting_structure": "a calculated one, made by putting other elements into a structure from the Materials Project or the Crystallography Open Database and relaxing it with the learned potential PET-OMat"}, "values": {"electron_mass_mₑ": 1.0, "electron_masses_by_direction_mₑ": {"along b": 0.48, "at 13° from [101]": 1.4, "at 30° from c": 9.0}, "electron_density_of_states_mass_mₑ": 2.7, "effective_density_of_conduction_states_at_300_K_per_cm3": 1.1e+20, "conduction_bottom_at": "zone-boundary point k = (0, 0, 0.5)", "distance_to_the_next_conduction_band_eV": 0.27, "hole_mass_mₑ": 0.38, "hole_masses_by_direction_mₑ": {"at 8° from c": 0.26, "along b": 0.37, "at 8° from the normal to the bc plane": 0.75}, "hole_density_of_states_mass_mₑ": 0.64, "effective_density_of_valence_states_at_300_K_per_cm3": 1.3e+19, "valence_top_at": "near k = (0, 0.13, 0)", "distance_to_the_next_valence_band_eV": 0.05}, "ground_state": {"method": "r²SCAN+rVV10", "program": "dft", "energy_above_hull_meV_per_atom": 7, "magnetic_order": "none"}, "run_times": {"this_property": ["r²SCAN+rVV10 single point with band energies, 6 runs (12 atoms, 80 k-points): from 7 s (bands at 51 k-points) to 31 s (bands at 249 k-points) on 16 vCPUs (AMD EPYC), summing to 2.2 min.", "r²SCAN+rVV10 single point with band energies (12 atoms, 80 k-points, bands at 2 k-points): 13 s on 4 vCPUs (AMD EPYC).", "BoltzTraP2, band interpolation and Boltzmann transport (12 atoms, 7 bands, 764 irreducible k-points): 19 s on 4 vCPUs (AMD EPYC).", "Together these used 38 vCPU-minutes."]}}